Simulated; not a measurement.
{"formula": "Ag5SbTe6", "space_group": "C2/m", "property": "Bader charges", "method": {"name": "r²SCAN+rVV10, with Bader's analysis of the density", "program": "our DFT code", "known_error": "In our tests on over 100 crystals, our DFT code's and VASP's mean charges of an element differed by 0.01 e in the median, and by about 0.3 e at most, in perchlorates, where our DFT code's match a calculation with all the electrons."}, "notes": ["A Bader charge is not an oxidation state: in a salt it's usually smaller, and in an alloy it also counts how the atoms share the space.", "Our own script averages the atoms' charges, and gives any maximum of the density on a bond between two like atoms of a non-metal or metalloid to those atoms.", "Electrons between the atoms, as in an electride, count as an atom's unless the density has a maximum there.", "The values leave out spin–orbit coupling."], "values": {"mean_charges_e": {"Ag": 0.19, "Sb": 0.57, "Te": -0.25}, "mean_basin_volumes_Å3": {"Ag": 19.8, "Sb": 23.8, "Te": 30.2}}, "structure": {"cell": {"a": 7.198, "b": 12.454, "c": 7.222, "beta": 110.05}, "sites": [["Ag", "2a", 0, 0, 0], ["Ag", "4g", 0, 0.3442, 0], ["Ag", "4h", 0, 0.1706, 0.5], ["Sb", "2d", 0, 0.5, 0.5], ["Te", "4i", 0.2314, 0, 0.738], ["Te", "8j", 0.2449, 0.3297, 0.764]], "relaxed_in": "r²SCAN+rVV10", "starting_structure": "a calculated one from the Alexandria database"}, "ground_state": {"method": "r²SCAN+rVV10", "program": "our DFT code", "energy_above_hull_meV_per_atom": 25, "magnetic_order": "none"}, "run_times": {"this_property": ["Our DFT code, r²SCAN+rVV10 single point with Bader charges (12 atoms, 288 k-points): 31 s on 16 vCPUs (Intel Xeon)."]}}